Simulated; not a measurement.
{"formula": "YRuBN", "space_group": "P4/nmm", "property": "Mössbauer parameters", "of": {"nucleus": "99Ru"}, "method": {"name": "r²SCAN", "program": "dft", "known_error": "In our tests its isomer shifts missed 11 measured ones by 0.06 mm/s on average, of a range of 1.9."}, "notes": ["The parameters are for atoms at rest. Velocities are for the γ ray of 89.4 keV. The coupling is eQVzz, for the excited level's tabulated quadrupole moment Q of +231 mb (Stone, IAEA, INDC(NDS)-0833, 2021).", "The isomer shift is against Ru metal, from the density at the nucleus by a straight line that is fitted to the measured shifts of 11 sites. Four of those are complex ions, which we calculated in salts of our own choice. We haven't compared this nucleus's calculated couplings with measured ones."], "values": {"sites": {"Ru": {"isomer_shift_mm_per_s": 0.05, "quadrupole_coupling_mm_per_s": 0.46, "Vzz_1e21_V_per_m2": 5.92, "asymmetry": 0, "Vzz_axis": "along c"}}}, "structure": {"origin_choice": 2, "cell": {"a": 3.61, "c": 7.735}, "sites": [["Y", "2c", 0.25, 0.25, 0.3393], ["Ru", "2a", 0.75, 0.25, 0], ["B", "2c", 0.25, 0.25, 0.8306], ["N", "2c", 0.25, 0.25, 0.6386]], "relaxed_in": "r²SCAN", "starting_structure": "a calculated one from the Alexandria database"}, "ground_state": {"method": "r²SCAN", "program": "dft", "energy_above_hull_meV_per_atom": 47, "magnetic_order": "none"}, "notes_on_the_results": {"notes": ["By Löwdin's projections, Ru's d orbitals hold 7.22 electrons, and dxy + dx²−y² − (dxz + dyz)/2 − dz² is −0.14, with z along the axis of Vzz. These counts move charge from anions to cations, so they compare only between sites with like neighbours, and to about 0.03 electron. A positive imbalance makes Vzz more positive, but uneven p orbitals, which aren't counted, often outweigh it."]}, "run_times": {"this_property": ["r²SCAN single point with electric field gradients (8 atoms, 4,046 k-points): 9 s on 16 vCPUs (AMD EPYC).", "r²SCAN single point with electric field gradients (8 atoms, 1,960 k-points): 19 s on 4 vCPUs (AMD EPYC).", "r²SCAN single point (8 atoms, 968 k-points): 13 s on 4 vCPUs (AMD EPYC).", "Together these used 4.5 vCPU-minutes."]}}